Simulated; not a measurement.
{"formula": "Hf2TiNi4Sb4", "space_group": "I-42m", "property": "band gap under pressure", "method": {"name": "r²SCAN, from cells of slightly less and more volume with the shape and atoms relaxed, at 0 K", "program": "dft", "known_error": "In our tests of r²SCAN on nine mostly stiff crystals without moments, the gap's dE/d ln V was on average 1.0 eV from the measured one and its dE/dP 7 meV per GPa, though a soft crystal's error per GPa can be many times that."}, "notes": ["The slopes leave out spin–orbit coupling, which can change them."], "caution": "Some of these results are doubtful; see the notes after them.", "values": {"gap_slope_with_pressure_meV_per_GPa": -0.6, "gap_slope_with_log_volume_eV": 0.08, "least_direct_gap_slope_with_log_volume_eV": -1.06, "hydrostatic_bulk_modulus_GPa": 123}, "structure": {"cell": {"a": 5.988, "c": 11.842}, "sites": [["Hf", "4d", 0, 0.5, 0.25], ["Ti", "2a", 0, 0, 0], ["Ni", "8i", 0.2344, 0.2344, 0.1264], ["Sb", "4c", 0, 0.5, 0], ["Sb", "4e", 0, 0, 0.2637]], "relaxed_in": "r²SCAN", "starting_structure": "a calculated one from the Open Quantum Materials Database"}, "ground_state": {"method": "r²SCAN", "program": "dft", "energy_above_hull_meV_per_atom": 9, "band_gap_eV": 0.66, "band_gap_with_spin_orbit_eV": 0.66, "magnetic_order": "none"}, "notes_on_the_results": {"notes": ["With 2% less and more volume (steps of 0.02 in ln V), and the shape and atoms relaxed, the pressure changes by +2.56 and −2.34 GPa, which is a bulk modulus of 123 GPa. Each 1% of volume changes a by 0.33% and c by 0.33%.", "The r²SCAN gap changes by −3 meV when squeezed and by +1 meV when stretched, so dE/d ln V is 0.08 eV and dE/dP is −0.6 meV per GPa. The two sides differ, so that slope is rough.", "The least direct gap changes by +21 meV when squeezed and by −21 meV when stretched, so its dE/d ln V is −1.06 eV and its dE/dP is 8.7 meV per GPa.", "A slope of under 1 eV in the volume is within the method's error, so even its sign is unsure.", "The remaining notes are on the crystal's structure and ground state.", "Without spin–orbit coupling, a narrow gap in r²SCAN of a compound of Sb, Te, Hg or Tl can be too wide as well as too narrow."]}, "run_times": {"this_property": ["r²SCAN relaxation in a fixed cell, 5 runs (11 atoms, 200 k-points): from 10 s (1 step) to 30 s (4 steps) on 16 vCPUs (AMD EPYC), summing to 89 s.", "r²SCAN single point with band energies, 3 runs (11 atoms, bands at 39 k-points): from 38 s (5×5×5 k-mesh) to 40 s (147 k-points) on 4 vCPUs (AMD EPYC), summing to 1.9 min.", "Together these used 32 vCPU-minutes."]}}